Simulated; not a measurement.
{"formula": "SrPd2Al8", "space_group": "C2/m", "property": "relaxed structure and formation energy", "method": {"name": "r²SCAN", "program": "dft", "known_error": "On alloys and other crystals with few anions or none in our tests, it missed measured formation enthalpies by 0.05 eV per atom and volumes by 1.5% on average. Its competing phases and elements may have used one too. Put on one zero, their energies agreed within 0.13 meV per atom in nine of ten, but about one magnetic run in fifty ended in another state."}, "notes": ["A learned potential took the relaxation's first steps, and DFT finished it. No distortion of lower symmetry was looked for, except any that an order of spins or orbitals brings, so the crystal may be unstable against one.", "The hull is built from a list of measured and predicted phases of these elements, in the same method. Most of those were relaxed by a learned potential and then loosely by DFT, which in a few left the potential's cell as it was.", "In our tests the cohesive energies of 22 transition metals missed by 0.4 eV per atom on average, and a compound carries its elements' errors in proportion.", "The states at the Fermi level are averaged over about 0.1 eV.", "A label such as Al1 counts that element's sites, in the structure's order.", "Our list of phases has no other structure of this formula, so none was compared."], "values": {"formation_energy_eV_per_atom": -0.494, "energy_above_hull_meV_per_atom": 0, "cohesive_energy_eV_per_atom": 4.02, "band_gap_eV": 0.0, "states_at_fermi_level_per_eV_per_atom": 0.26, "unenhanced_sommerfeld_coefficient_mJ_per_K2_per_mol_of_atoms": 0.61, "density_g_per_cm3": 4.31, "volume_Å3_per_atom": 18.1, "magnetic_order": "none", "dimensions_of_bonding": 3, "is_polar": false, "nearest_neighbours_Å": {"Pd–Al": 2.52, "Sr–Al": 3.23}, "neighbours": {"Sr": "14 Al at 3.23 to 3.52 Å", "Pd": "8 Al at 2.52 to 2.73 Å", "Al1": "2 Pd at 2.55 and 2.73 Å, 7 Al at 2.68 to 3.03 Å and 1 Sr at 3.52 Å [2 more Al at 3.45 Å]", "Al2": "2 Pd at 2.59 Å, 7 Al at 2.66 to 2.89 Å and 1 Sr at 3.23 Å", "Al3": "3 Pd (1 at 2.62 and 2 at 2.65 Å), 4 Al (1 at 2.74, 1 at 2.77 and 2 at 2.91 Å) and 3 Sr (2 at 3.38 and 1 at 3.47 Å) [2 more Al at 3.45 Å]", "Al4": "1 Pd at 2.52 Å, 7 Al at 2.66 to 3.03 Å and 2 Sr at 3.24 Å"}, "shortest_distances_of_other_pairs_Å": {"Sr–Pd": 3.68}, "lowest_mixture_of_other_formulas": [{"formula": "SrPdAl6", "space_group": "P4/mmm", "share_of_atoms": 0.727, "formation_energy_eV_per_atom": -0.425, "structure_is_from": "Alexandria"}, {"formula": "Pd8Al21", "space_group": "I4_1/a", "share_of_atoms": 0.146, "formation_energy_eV_per_atom": -0.556, "structure_is_from": "the Materials Project"}, {"formula": "Pd2Al3", "space_group": "P-3m1", "share_of_atoms": 0.126, "formation_energy_eV_per_atom": -0.804, "structure_is_from": "the Materials Project"}], "energy_above_that_mixture_meV_per_atom": -3}, "structure": {"cell": {"a": 11.565, "b": 4.435, "c": 9.334, "beta": 123.71}, "sites": [["Sr", "2a", 0, 0, 0], ["Pd", "4i", 0.1961, 0, 0.7677], ["Al", "4i", 0.0689, 0, 0.4182], ["Al", "4i", 0.2943, 0, 0.3681], ["Al", "4i", 0.3383, 0, 0.1051], ["Al", "4i", 0.3773, 0, 0.6972]], "relaxed_in": "r²SCAN", "before_relaxation": {"source": "a guess, made by putting other elements into another crystal's structure, and relaxing or resizing it with learned potentials", "space_group": "C2/m", "cell": {"a": 11.572, "b": 4.424, "c": 9.284, "beta": 123.16}, "sites": [["Sr", "2a", 0, 0, 0], ["Pd", "4i", 0.1953, 0, 0.7665], ["Al", "4i", 0.0673, 0, 0.4163], ["Al", "4i", 0.2965, 0, 0.3708], ["Al", "4i", 0.3395, 0, 0.1029], ["Al", "4i", 0.3787, 0, 0.7011]]}}, "notes_on_the_results": {"notes": ["The formation energy is relative to fcc Sr (ferromagnetic in r²SCAN, unlike the real metal; the moments lower it by about 8 meV per atom), fcc Pd (ferromagnetic in r²SCAN, unlike the real metal; the moments lower it by about 10 meV per atom) and fcc Al.", "The relaxed crystal is itself among the listed phases, one built by analogy with a form of CePd₂Al₈.", "No moments survive from a start with parallel spins."]}, "run_times": {"relaxation_and_ground_state": ["The learned potential PET-MAD, first guess at the structure, which DFT may not use (11 atoms): 18 s on 4 vCPUs (AMD EPYC).", "r²SCAN single point, 2 runs (11 atoms): 10 s (180 k-points, light settings) and 12 s (48 k-points, spin-polarised) on 4 vCPUs (AMD EPYC).", "r²SCAN single point, 2 runs (11 atoms): 10 s (180 k-points, spin-polarised, light settings) and 15 s (450 k-points) on 16 vCPUs (AMD EPYC).", "r²SCAN relaxation, 2 runs (11 atoms): 14 s (200 k-points, 6 steps) and 14 s (450 k-points, 4 steps) on 16 vCPUs (AMD EPYC).", "r²SCAN single point with band energies (11 atoms, 240 k-points, bands at 315 k-points): 17 s on 16 vCPUs (AMD EPYC).", "Together these used 21 vCPU-minutes."]}}